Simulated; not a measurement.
{"fragment": "cyclo[CCCH2CHCCHCHCH]", "formula": "C8H6", "face": "Rh(100)", "about": "Part of a network of reactions for the thermal atomic layer deposition of Rh on itself. The slab was cut from the crystal at rev-vdW-DF2's lattice (a = 3.811 Å), and is 7.6 Å thick, with its lowest 60% of atoms held. In rev-vdW-DF2 its surface energy is 14% above that of the lowest face that was tried, (111). In rev-vdW-DF2's tests of this slab with Cl, CO and an adatom, a finer k-mesh than the energies' moved an energy of adsorption by up to 0.01 eV (0.6%), a wider cell (where the site was the same) by 0.007 eV (0.4%), and more held layers by 0.02 eV (1.1%), where the percentages are of those energies' mean size.", "method": "Plane-wave PAW DFT. rev-vdW-DF2 made the structures and vibrations, from starts that learned potentials proposed, and r²SCAN+rVV10, optB88-vdW and RPBE are single points on those structures. optB88-vdW is close kin to rev-vdW-DF2, so their agreement shows little, and RPBE has no dispersion, so it binds large fragments too weakly. A star marks what is adsorbed. Each fragment is alone in its cell on a clean face, where a film that grows is crowded and rough. Energies are electronic, with no zero-point energy unless they say so. The slab is Rh80, with its lowest 48 atoms held, in a cell of 1.16 nm² by 25 Å, with a dipole correction. Its k-mesh is 2×2 shifted for structures and 3×3 for energies, which are extrapolated from a Gaussian smearing of 0.2 eV. Each energy had a search for lower electronic states. rev-vdW-DF2's also tested for a magnet, and the other methods have spin only where it found one. Free molecules and solids were relaxed in rev-vdW-DF2 too, in cells and meshes of their own, and each method has one cutoff for them and the slab. Atoms count as bonded within 1.22 times the sum of their covalent radii plus 0.1 Å, and hollows of different stacking aren't told apart. Wavenumbers are with the slab held still, so by the reduced mass the stretch of a bond to one of its atoms is too low, by up to about half where that atom is much the lighter.", "search": "The learned potential PET-MAD relaxed 112 starts, which were made by docking it at random sites. It then tried 96 changes to the lowest. Another learned potential relaxed 144 more starts. DFT relaxed 5 of the proposed structures.", "known_errors": ["Against 9 binding energies of H, O and small molecules on Ru, Rh and Ir, derived from measurements, the mean absolute error was 0.33 eV (29% of the mean size) in rev-vdW-DF2, 0.49 (43%) in r²SCAN+rVV10, 0.33 (29%) in optB88-vdW and 0.29 (25%) in RPBE. In rev-vdW-DF2, all of them were too strong. RPBE's error is mostly that of NH₃ and two alkanes, which it binds too weakly or not at all. In rev-vdW-DF2, 7 differences between them of over 0.2 eV (0.61 on average) were 25% off, and 100% had the right sign. So rev-vdW-DF2 missed our pass mark (0.2 eV and 25%, with differences under 50% off and 85% right in sign). Trends between faces are barely tested. No measured case had a halogen, a precursor or a large ligand, or was on Mo or a compound.", "A random 75 early fragments were searched again, about three times as hard and from another seed. In rev-vdW-DF2 that found a state over 0.1 eV lower (3% of a mean formation energy) in 6 of them, by at most 0.8 eV. The larger ones among them had had about 50 to 65 starts on PET-MAD, where later ones have 112."], "first_starts_that_became_something_else_on_PET-MAD": {"cyclo[CCCH2CHCCHCCH]* + H*": 4, "cyclo[CCCCH2CHCCHCH]* + H*": 3, "cyclo[CCCH2CCCHCHCH]* + H*": 3, "[C]1[C][CH]2[CH][CH][C]2[CH][CH2]1*": 2, "others": 8}, "formation_energy_eV": {"reaction": "8 CH4(g) → cyclo[CCCH2CHCCHCHCH]* + 13 H2(g)", "rev-vdW-DF2": 7.44, "r²SCAN+rVV10": 8.24, "optB88-vdW": 7.62, "RPBE": 10.46, "range": "3.02 eV, 36% of their mean size (0.80 eV without RPBE)", "signs": "agree"}, "in_rev-vdW-DF2": {"bonded": "C to 2 Rh (×3); C to 1 Rh (×4)", "bonds_to_the_slab_Å": {"C1–Rh(s)": [2.05, 2.13], "C2–Rh(s)": [2.04, 2.11], "C6–Rh(s)": [2.13], "C8–Rh(s)": [2.0, 2.13], "C9–Rh(s)": [2.27], "C11–Rh(s)": [2.37], "C13–Rh(s)": [2.12]}, "own_bonds_Å": {"C1–C2": 1.41, "C2–C3": 1.53, "C3–C6": 1.53, "C6–C8": 1.44, "C8–C9": 1.47, "C9–C11": 1.44, "C1–C13": 1.45, "C11–C13": 1.44}, "bader_charge_e": -0.54, "bader_charges_e": {"C1": -0.2, "C2": -0.18, "C3": 0.06, "C6": -0.07, "C8": -0.2, "C9": -0.07, "C11": -0.07, "C13": -0.07}, "work_function_eV": {"clean": 5.37, "with_it": 4.54}, "d_band_centre_of_the_bonded_atoms_when_clean_eV": -1.69, "largest_move_of_a_slab_atom_Å": 0.15, "wavenumbers_cm-1": "122 168 214 236 252 296 359 367 393 411 471 487 577 592 671 715 758 788 811 822 850 881 920 972 989 1038 1115 1183 1197 1218 1291 1315 1355 1360 1392 1402 2907 2961 2970 2999 3027 3040", "poses_and_their_eV_above_it_on_the_structures_mesh": [["C to 2 Rh (×3); C to 1 Rh (×4)", 0.0], ["C to 2 Rh (×4); C to 1 Rh (×3)", 0.3], ["C to 2 Rh (×3); C to 1 Rh (×4)", 0.38]], "structure_Å": "C1 0.00 0.00 1.50; C2 -0.03 -1.41 1.57; C3 0.59 -2.16 2.75; H4 0.72 -1.52 3.64; H5 0.01 -3.05 3.03; C6 1.92 -2.61 2.12; H7 2.22 -3.67 2.23; C8 2.88 -1.67 1.62; C9 3.21 -0.29 2.01; H10 4.15 -0.22 2.59; C11 2.31 0.81 2.25; H12 2.80 1.69 2.67; C13 0.88 0.95 2.14; H14 0.47 1.90 2.50; Rh(s) -1.35 0.67 0.11; Rh(s) 1.36 0.81 0.08; Rh(s) -1.31 -2.05 0.11; Rh(s) 1.39 -2.02 0.14; Rh(s) 4.09 -2.06 0.08; Rh(s) 4.04 0.65 0.12"}, "run_times": ["a search for a fragment's poses with the learned potential PET-MAD (94 atoms): 788 s on 16 vCPUs (AMD EPYC).", "relaxations with a learned potential, and not DFT (94 atoms): 30 s on one shared H100.", "rev-vdW-DF2 relaxation of a slab, 6 runs (80 to 94 atoms): 67 to 264 s each on 16 vCPUs (AMD EPYC, Intel Xeon).", "rev-vdW-DF2 single point on a slab, with a search for lower electronic states, 3 runs (80 to 94 atoms): 36 to 509 s each on 16 vCPUs (AMD EPYC).", "r²SCAN+rVV10 single point on a slab, with a search for lower electronic states, 2 runs (80 to 94 atoms): 157 to 508 s each on 16 vCPUs (AMD EPYC, Intel Xeon).", "optB88-vdW single point on a slab, with a search for lower electronic states, 2 runs (80 to 94 atoms): 129 to 134 s each on 16 vCPUs (Intel Xeon).", "RPBE single point on a slab, with a search for lower electronic states, 2 runs (80 to 94 atoms): 55 to 153 s each on 16 vCPUs (AMD EPYC, Intel Xeon).", "rev-vdW-DF2 force constants of an adsorbate by finite differences in the DFT code, 3 runs (94 atoms): 708 to 944 s each on 16 vCPUs (AMD EPYC, Intel Xeon)."]}